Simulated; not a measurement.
{"series": "Ions by the loss of Cl from CoClₙ, in the gas", "what_changes": "the number of Cl ligands, n", "about": "These values are gathered from the members' own records, and the series may have further members that aren't given here. A pair of members is compared in the methods that have both. The methods disagree on it if two put it in opposite orders, each by more than any stated margin, and it's otherwise too close to tell if one is within that margin. Signs are counted likewise. A percentage is null where the mean size is within the margin. Agreement between methods doesn't show that they're right.", "quantities": [{"quantity": "the threshold at 0 K of dissociative attachment, with the electron on what is lost, in eV", "methods_and_checks": ["A threshold is the least energy that an electron has to bring for the parts at rest, with no barrier or resonance calculated, and a negative one means that the step gives out energy. Single points in PySCF, in a triple-zeta basis with diffuse functions (quadruple zeta for CCSD(T)), on ωB97X-D3(BJ) structures, with a shared spin–orbit shift and, unless the value is vertical, zero-point energy. A member may never have been made. Each ion has the lowest form that any start reached. Other isomers weren't searched for, and may lie lower. Thresholds of attachment aren't checked against measurements."], "members": [{"member": "e⁻ + CoCl → Co + Cl⁻", "note": "The double hybrid lies 0.62 eV outside the other functionals' range for this value. Either side may be wrong, as where one determinant describes a species badly. In the reference determinant of CCSD(T), CoCl is a mixture of spins (⟨S²⟩ is 2.62, against 2.00 for a pure triplet), which makes CCSD(T) and B2GP-PLYP-D3(BJ) less sure. Its own record has more doubts.", "ωB97M-V": 0.57, "PBE0-D3(BJ)": 0.36, "r²SCAN-D4": 0.39, "B2GP-PLYP-D3(BJ)": -0.27, "CCSD(T)": 0.42}, {"member": "e⁻ + CoCl2 → CoCl + Cl⁻", "note": "In the reference determinant of CCSD(T), CoCl is a mixture of spins (⟨S²⟩ is 2.62, against 2.00 for a pure triplet), which makes CCSD(T) and B2GP-PLYP-D3(BJ) less sure. In B2GP-PLYP-D3(BJ), CoCl slid away from the electronic state that it started in.", "ωB97M-V": 0.57, "PBE0-D3(BJ)": 0.73, "r²SCAN-D4": 0.77, "B2GP-PLYP-D3(BJ)": 1.09, "CCSD(T)": 0.9}, {"member": "e⁻ + CoCl3 → CoCl2 + Cl⁻", "ωB97M-V": -1.98, "PBE0-D3(BJ)": -1.58, "r²SCAN-D4": -1.04, "B2GP-PLYP-D3(BJ)": -1.86, "CCSD(T)": -1.7}], "agreement": {"margin": 0.05, "all methods": {"on_each_member's_sign": {"agree": 2, "disagree": 1}, "on_each_pair's_order": {"agree": 2, "disagree": 0, "too_close_to_tell": 1}}, "PBE0-D3(BJ) against ωB97M-V": {"on_each_member's_sign": {"agree": 3, "disagree": 0}, "on_each_pair's_order": {"agree": 2, "disagree": 0, "too_close_to_tell": 1}, "mean_difference": 0.117, "mean_absolute_difference_as_percent_of_the_mean_size": 24.7, "mean_absolute_difference_in_changes_between_members_as_percent_of_their_mean_size": 23.9}, "r²SCAN-D4 against ωB97M-V": {"on_each_member's_sign": {"agree": 3, "disagree": 0}, "on_each_pair's_order": {"agree": 2, "disagree": 0, "too_close_to_tell": 1}, "mean_difference": 0.32, "mean_absolute_difference_as_percent_of_the_mean_size": 42.3, "mean_absolute_difference_in_changes_between_members_as_percent_of_their_mean_size": 43.9}, "B2GP-PLYP-D3(BJ) against ωB97M-V": {"on_each_member's_sign": {"agree": 2, "disagree": 1}, "on_each_pair's_order": {"agree": 2, "disagree": 0, "too_close_to_tell": 1}, "mean_difference": -0.0667, "mean_absolute_difference_as_percent_of_the_mean_size": 47.4, "mean_absolute_difference_in_changes_between_members_as_percent_of_their_mean_size": 53.3}, "CCSD(T) against ωB97M-V": {"on_each_member's_sign": {"agree": 3, "disagree": 0}, "on_each_pair's_order": {"agree": 2, "disagree": 0, "too_close_to_tell": 1}, "mean_difference": 0.153, "mean_absolute_difference_as_percent_of_the_mean_size": 24.4, "mean_absolute_difference_in_changes_between_members_as_percent_of_their_mean_size": 18.8}}}, {"quantity": "the threshold at 0 K of dissociative ionisation, in eV", "methods_and_checks": ["A threshold is the least energy that an electron has to bring for the parts at rest, with no barrier or resonance calculated, and a negative one means that the step gives out energy. Single points in PySCF, in a triple-zeta basis with diffuse functions (quadruple zeta for CCSD(T)), on ωB97X-D3(BJ) structures, with a shared spin–orbit shift and, unless the value is vertical, zero-point energy. A member may never have been made. Each ion has the lowest form that any start reached. Other isomers weren't searched for, and may lie lower. The check that follows covers only the members that are marked as within it. On 16 measured thresholds of dissociative ionisation (of halomethanes, three hydrides and three carbonyls), ωB97M-V is off by a mean of 0.25 eV (2.1%), which passes the limit of 3% that was set beforehand, as do its trends."], "members": [{"member": "e⁻ + CoCl → Co⁺ + Cl + 2 e⁻", "note": "The double hybrid lies 0.75 eV outside the other functionals' range for this value. Either side may be wrong, as where one determinant describes a species badly. In the reference determinant of CCSD(T), CoCl is a mixture of spins (⟨S²⟩ is 2.62, against 2.00 for a pure triplet), which makes CCSD(T) and B2GP-PLYP-D3(BJ) less sure. Its own record has more doubts.", "ωB97M-V": 11.41, "PBE0-D3(BJ)": 11.5, "r²SCAN-D4": 11.94, "B2GP-PLYP-D3(BJ)": 10.66, "CCSD(T)": 11.34}, {"member": "e⁻ + CoCl2 → CoCl⁺ + Cl + 2 e⁻", "ωB97M-V": 12.91, "PBE0-D3(BJ)": 12.84, "r²SCAN-D4": 13.04, "B2GP-PLYP-D3(BJ)": 12.85, "CCSD(T)": 12.97}, {"member": "e⁻ + CoCl3 → CoCl2⁺ + Cl + 2 e⁻", "ωB97M-V": 12.43, "PBE0-D3(BJ)": 12.33, "r²SCAN-D4": 12.49, "B2GP-PLYP-D3(BJ)": 12.27, "CCSD(T)": 12.43}], "agreement": {"margin": 0.05, "all methods": {"on_each_member's_sign": {"agree": 3, "disagree": 0}, "on_each_pair's_order": {"agree": 3, "disagree": 0}}, "PBE0-D3(BJ) against ωB97M-V": {"on_each_member's_sign": {"agree": 3, "disagree": 0}, "on_each_pair's_order": {"agree": 3, "disagree": 0}, "mean_difference": -0.0267, "mean_absolute_difference_as_percent_of_the_mean_size": 0.7, "mean_absolute_difference_in_changes_between_members_as_percent_of_their_mean_size": 12.7}, "r²SCAN-D4 against ωB97M-V": {"on_each_member's_sign": {"agree": 3, "disagree": 0}, "on_each_pair's_order": {"agree": 3, "disagree": 0}, "mean_difference": 0.24, "mean_absolute_difference_as_percent_of_the_mean_size": 2.0, "mean_absolute_difference_in_changes_between_members_as_percent_of_their_mean_size": 31.3}, "B2GP-PLYP-D3(BJ) against ωB97M-V": {"on_each_member's_sign": {"agree": 3, "disagree": 0}, "on_each_pair's_order": {"agree": 3, "disagree": 0}, "mean_difference": -0.323, "mean_absolute_difference_as_percent_of_the_mean_size": 2.6, "mean_absolute_difference_in_changes_between_members_as_percent_of_their_mean_size": 46.0}, "CCSD(T) against ωB97M-V": {"on_each_member's_sign": {"agree": 3, "disagree": 0}, "on_each_pair's_order": {"agree": 3, "disagree": 0}, "mean_difference": -0.00333, "mean_absolute_difference_as_percent_of_the_mean_size": 0.4, "mean_absolute_difference_in_changes_between_members_as_percent_of_their_mean_size": 8.7}}}, {"quantity": "the threshold at 0 K of dissociative attachment, with the electron on what remains, in eV", "methods_and_checks": ["A threshold is the least energy that an electron has to bring for the parts at rest, with no barrier or resonance calculated, and a negative one means that the step gives out energy. Single points in PySCF, in a triple-zeta basis with diffuse functions (quadruple zeta for CCSD(T)), on ωB97X-D3(BJ) structures, with a shared spin–orbit shift and, unless the value is vertical, zero-point energy. A member may never have been made. Each ion has the lowest form that any start reached. Other isomers weren't searched for, and may lie lower. Thresholds of attachment aren't checked against measurements."], "members": [{"member": "e⁻ + CoCl → Co⁻ + Cl", "note": "The double hybrid lies 0.63 eV outside the other functionals' range for this value. Either side may be wrong, as where one determinant describes a species badly. In the reference determinant of CCSD(T), CoCl is a mixture of spins (⟨S²⟩ is 2.62, against 2.00 for a pure triplet), which makes CCSD(T) and B2GP-PLYP-D3(BJ) less sure. Its own record has more doubts.", "ωB97M-V": 3.16, "PBE0-D3(BJ)": 3.01, "r²SCAN-D4": 3.05, "B2GP-PLYP-D3(BJ)": 2.37, "CCSD(T)": 2.88}, {"member": "e⁻ + CoCl2 → CoCl⁻ + Cl", "ωB97M-V": 2.8, "PBE0-D3(BJ)": 2.79, "r²SCAN-D4": 2.77, "B2GP-PLYP-D3(BJ)": 2.89, "CCSD(T)": 2.85}, {"member": "e⁻ + CoCl3 → CoCl2⁻ + Cl", "note": "In the reference determinant of B2GP-PLYP-D3(BJ), CoCl2⁻ is a mixture of spins (⟨S²⟩ is 2.17, against 2.00 for a pure triplet), which makes B2GP-PLYP-D3(BJ) less sure.", "ωB97M-V": -0.92, "PBE0-D3(BJ)": -0.48, "r²SCAN-D4": 0.01, "B2GP-PLYP-D3(BJ)": -1.05, "CCSD(T)": -0.66}], "agreement": {"margin": 0.05, "all methods": {"on_each_member's_sign": {"agree": 2, "disagree": 0, "too_close_to_tell": 1}, "on_each_pair's_order": {"agree": 2, "disagree": 1}}, "PBE0-D3(BJ) against ωB97M-V": {"on_each_member's_sign": {"agree": 3, "disagree": 0}, "on_each_pair's_order": {"agree": 3, "disagree": 0}, "mean_difference": 0.0933, "mean_absolute_difference_as_percent_of_the_mean_size": 8.7, "mean_absolute_difference_in_changes_between_members_as_percent_of_their_mean_size": 14.5}, "r²SCAN-D4 against ωB97M-V": {"on_each_member's_sign": {"agree": 2, "disagree": 0, "too_close_to_tell": 1}, "on_each_pair's_order": {"agree": 3, "disagree": 0}, "mean_difference": 0.263, "mean_absolute_difference_as_percent_of_the_mean_size": 15.6, "mean_absolute_difference_in_changes_between_members_as_percent_of_their_mean_size": 25.5}, "B2GP-PLYP-D3(BJ) against ωB97M-V": {"on_each_member's_sign": {"agree": 3, "disagree": 0}, "on_each_pair's_order": {"agree": 2, "disagree": 1}, "mean_difference": -0.277, "mean_absolute_difference_as_percent_of_the_mean_size": 14.7, "mean_absolute_difference_in_changes_between_members_as_percent_of_their_mean_size": 21.6}, "CCSD(T) against ωB97M-V": {"on_each_member's_sign": {"agree": 3, "disagree": 0}, "on_each_pair's_order": {"agree": 2, "disagree": 0, "too_close_to_tell": 1}, "mean_difference": 0.01, "mean_absolute_difference_as_percent_of_the_mean_size": 8.6, "mean_absolute_difference_in_changes_between_members_as_percent_of_their_mean_size": 13.2}}}]}